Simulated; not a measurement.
{"formula": "C11H24BrNO2", "space_group": "P-1", "property": "relaxed structure and formation energy", "method": {"name": "r²SCAN+rVV10", "program": "dft", "known_error": "On molecular and organic crystals with hydrogen in our tests, none with a Hubbard U, it put 14 formation energies 0.1 eV per atom below their measured enthalpies, and made volumes 5% too small, on average. Its competing phases and elements may have used any of our builds. Put on one zero, their energies agreed within 0.13 meV per atom in nine of ten, but about one magnetic run in fifty ended in another state."}, "notes": ["The hull is built from a list of measured and predicted phases of these elements, in the same method. Most of those were relaxed by a learned potential and then loosely by DFT, which in a few left the potential's cell as it was.", "The formation energy leaves out zero-point energy, which matters with so much hydrogen.", "The cohesive energy is relative to free atoms, and not to free molecules.", "An organic compound can lie far above the hull and still keep, since its bonds change only over high barriers.", "The groups are judged by their atoms' distances, and leave out bonds to metals.", "A label such as C1 counts that element's sites, in the structure's order.", "The formation energy is relative to graphite, H₂ molecules, O₂ molecules, N₂ molecules and solid Br₂.", "Our list of phases has no other structure of this formula, so none was compared.", "In a crystal of molecules, the gap in r²SCAN+rVV10 was typically 35 to 45% narrower than by G₀W₀ in our tests."], "values": {"formation_energy_eV_per_atom": -0.287, "energy_above_hull_meV_per_atom": 102, "cohesive_energy_eV_per_atom": 4.21, "band_gap_eV": 4.84, "gap_is_direct": false, "least_direct_gap_eV": 4.85, "density_g_per_cm3": 1.42, "volume_Å3_per_atom": 8.45, "magnetic_order": "none", "covalent_groups_of_non_metals_per_formula_unit": {"C11H24NO2": 1}, "dimensions_of_bonding": 0, "is_polar": false, "nearest_neighbours_Å": {"H–O": 1.01, "C–H": 1.09, "C–O": 1.21, "C–N": 1.5, "H–Br": 2.12}, "neighbours": {"C1, C2, C6, C7 and C9": "2 H at 1.09 to 1.10 Å (106 to 107° apart) and 2 C at 1.51 to 1.53 Å (C–C–C 109 to 114°)", "C3 and C8": "3 H at 1.09 Å and 1 N at 1.50 Å", "C4 and C5": "2 H at 1.09 to 1.10 Å (109° apart), 1 C at 1.51 Å and 1 N at 1.50 to 1.52 Å (C–C–N 115 to 117°)", "C10": "2 O at 1.21 and 1.33 Å (125° apart) and 1 C at 1.51 Å", "C11": "3 H at 1.09 Å and 1 C at 1.52 Å", "H1, H2, H3, H4, H5, H6, H7, H8, H9, H10, H11, H12, H13, H14, H15, H16, H17, H18, H19, H20, H21, H22 and H23": "1 C at 1.09 to 1.10 Å", "H24": "1 O at 1.01 Å, facing 1 Br at 2.12 Å (O–H···Br 167°)", "O1": "1 H at 1.01 Å and 1 C at 1.33 Å", "O2": "1 C at 1.21 Å", "N": "4 C (3 at 1.50 and 1 at 1.52 Å)", "Br": "1 H at 2.12 Å"}, "lowest_mixture_of_other_formulas": [{"formula": "CH4", "space_group": "I-43m", "share_of_atoms": 0.513, "formation_energy_eV_per_atom": -0.258, "structure_is_from": "the Materials Project"}, {"formula": "C", "share_of_atoms": 0.179}, {"formula": "H2O", "space_group": "R-3", "share_of_atoms": 0.154, "formation_energy_eV_per_atom": -1.067, "structure_is_from": "the Materials Project"}, {"formula": "NH4Br", "space_group": "P-43m", "share_of_atoms": 0.154, "formation_energy_eV_per_atom": -0.6, "structure_is_from": "the Materials Project"}], "energy_above_that_mixture_meV_per_atom": 102}, "structure": {"cell": {"a": 6.923, "b": 7.204, "c": 13.491, "alpha": 85.09, "beta": 86.07, "gamma": 79.95}, "sites": [["C", "2i", 0.0337, 0.2875, 0.3027], ["C", "2i", 0.0439, 0.2205, 0.4129], ["C", "2i", 0.0653, 0.2548, 0.0888], ["C", "2i", 0.0935, 0.8249, 0.7463], ["C", "2i", 0.2027, 0.916, 0.9026], ["C", "2i", 0.2049, 0.2359, 0.5741], ["C", "2i", 0.1947, 0.304, 0.4641], ["C", "2i", 0.263, 0.579, 0.8678], ["C", "2i", 0.3612, 0.3088, 0.6273], ["C", "2i", 0.3919, 0.9708, 0.8575], ["C", "2i", 0.4307, 0.7748, 0.4079], ["H", "2i", 0.0228, 0.5609, 0.7052], ["H", "2i", 0.0242, 0.9735, 0.745], ["H", "2i", 0.0369, 0.2809, 0.0099], ["H", "2i", 0.0601, 0.2764, 0.6119], ["H", "2i", 0.1009, 0.744, 0.5487], ["H", "2i", 0.0819, 0.0659, 0.4205], ["H", "2i", 0.0878, 0.0413, 0.8982], ["H", "2i", 0.1207, 0.3731, 0.1151], ["H", "2i", 0.1675, 0.1235, 0.1029], ["H", "2i", 0.1598, 0.4588, 0.4564], ["H", "2i", 0.1824, 0.266, 0.2683], ["H", "2i", 0.1927, 0.4708, 0.8408], ["H", "2i", 0.2399, 0.8148, 0.7098], ["H", "2i", 0.2224, 0.868, 0.9812], ["H", "2i", 0.2358, 0.0807, 0.5804], ["H", "2i", 0.2864, 0.5484, 0.9471], ["H", "2i", 0.3385, 0.2661, 0.425], ["H", "2i", 0.3418, 0.2746, 0.7076], ["H", "2i", 0.3398, 0.4637, 0.6165], ["H", "2i", 0.3216, 0.7263, 0.3663], ["H", "2i", 0.4012, 0.5896, 0.8262], ["H", "2i", 0.4027, 0.7364, 0.4871], ["H", "2i", 0.4087, 0.9291, 0.397], ["H", "2i", 0.5455, 0.166, 0.8719], ["O", "2i", 0.4199, 0.1238, 0.8993], ["O", "2i", 0.5015, 0.8905, 0.795], ["N", "2i", 0.1265, 0.7643, 0.8556], ["Br", "2i", 0.2032, 0.7035, 0.1605]], "relaxed_in": "r²SCAN+rVV10", "before_relaxation": {"source": "a measured one from the Crystallography Open Database", "space_group": "P-1", "cell": {"a": 6.872, "b": 7.519, "c": 14.107, "alpha": 85.59, "beta": 87.2, "gamma": 81.44}, "sites": [["C", "2i", 0.047, 0.279, 0.2993], ["C", "2i", 0.057, 0.213, 0.4048], ["C", "2i", 0.073, 0.254, 0.0924], ["C", "2i", 0.077, 0.831, 0.7488], ["C", "2i", 0.195, 0.917, 0.899], ["C", "2i", 0.204, 0.236, 0.5645], ["C", "2i", 0.204, 0.297, 0.4582], ["C", "2i", 0.257, 0.597, 0.8648], ["C", "2i", 0.356, 0.315, 0.6221], ["C", "2i", 0.384, 0.9734, 0.8567], ["C", "2i", 0.441, 0.773, 0.405], ["H", "2i", 0.01, 0.597, 0.707], ["H", "2i", 0.011, 0.951, 0.746], ["H", "2i", 0.05, 0.29, 0.028], ["H", "2i", 0.07, 0.27, 0.592], ["H", "2i", 0.07, 0.76, 0.565], ["H", "2i", 0.09, 0.085, 0.409], ["H", "2i", 0.096, 0.02, 0.895], ["H", "2i", 0.13, 0.34, 0.121], ["H", "2i", 0.16, 0.143, 0.095], ["H", "2i", 0.17, 0.424, 0.452], ["H", "2i", 0.18, 0.268, 0.27], ["H", "2i", 0.2, 0.5, 0.836], ["H", "2i", 0.2, 0.83, 0.714], ["H", "2i", 0.216, 0.878, 0.964], ["H", "2i", 0.23, 0.11, 0.571], ["H", "2i", 0.28, 0.56, 0.93], ["H", "2i", 0.33, 0.26, 0.431], ["H", "2i", 0.33, 0.29, 0.688], ["H", "2i", 0.34, 0.44, 0.607], ["H", "2i", 0.34, 0.73, 0.37], ["H", "2i", 0.38, 0.61, 0.833], ["H", "2i", 0.41, 0.76, 0.47], ["H", "2i", 0.43, 0.91, 0.39], ["H", "2i", 0.49, 0.2, 0.875], ["O", "2i", 0.4111, 0.1213, 0.8969], ["O", "2i", 0.491, 0.8989, 0.7987], ["N", "2i", 0.1174, 0.7699, 0.8546], ["Br", "2i", 0.2066, 0.7054, 0.1503]]}}, "measured": ["Measured at an unlisted temperature: a = 6.872 Å, b = 7.519 Å, c = 14.107 Å, α = 85.59°, β = 87.20° and γ = 81.44° (Rudert et al., Acta Crystallographica B, 2000; COD 2101972). The relaxed volume is 8.2% smaller. In the measured cell, the relaxed fractional coordinates put every atom but H within 0.16 Å of its measured place, and every H within 0.43 Å. A measured place of H is often rough, above all where it was found with X-rays, which hardly see H and put it too near the atom that it is bonded to."], "notes_on_the_results": {"notes": ["DFT reaches this structure both by itself and after a learned potential has taken the relaxation's first steps. No distortion of lower symmetry was looked for, except any that an order of spins or orbitals brings, so the crystal may be unstable against one.", "Its volume ends 8% smaller than in the measured structure from which it began. The calculation leaves out thermal and zero-point expansion.", "The strongest bonds, judged by their lengths, form separate C₁₁H₂₄O₂N groups and single Br atoms, and the shortest contact between those is H–Br at 2.12 Å. Between atoms other than H it is O–Br at 3.11 Å.", "No moments survive from a start with parallel spins.", "The band gap is indirect, from a point near k = (0.13, 0.3, −0.09) to the zone-boundary point k = (0, 0.5, 0.5). The least direct gap lies at the zone-boundary point k = (0, 0.5, 0.5). Here k is in the reciprocal axes of the conventional cell."]}, "run_times": {"relaxation_and_ground_state": ["The learned potential PET-MAD, first guess at the structure, which DFT may not use (78 atoms): 33 s on 4 vCPUs (Intel Xeon).", "r²SCAN+rVV10 single point, 2 runs (78 atoms, 18 k-points, spin-polarised): 11 to 16 s each on 16 vCPUs (AMD EPYC).", "r²SCAN+rVV10 relaxation, 3 runs (78 atoms): from 17 s (12 k-points, 11 steps) to 35 s (18 k-points, 14 steps) on 16 vCPUs (AMD EPYC), summing to 70 s.", "r²SCAN+rVV10 single point with band energies, 2 runs (78 atoms, 16 k-points): 12 s (bands at 22 k-points) and 26 s (bands at 73 k-points) on 16 vCPUs (AMD EPYC).", "Together these used 38 vCPU-minutes."]}}